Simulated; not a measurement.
{"formula": "PbPdO2", "space_group": "Imma", "property": "Seebeck coefficient against doping and temperature", "of": {"carriers": "electrons"}, "method": {"name": "Boltzmann equation at a constant relaxation time, on HSE06's bands with spin–orbit coupling, as our own script fitted them to its levels and r²SCAN's", "program": "The DFT code and BoltzTraP2 26.3.1", "known_error": "In our tests on five undoped semimetals at 300 K, it had the wrong sign in two, and missed the measured coefficients by 8 to 79 μV/K, while it gave another, Fe₂VAl, a false gap of about 1 eV. In later tests with the DFT code on ScAs and WSi₂, whose bands overlap by over 1 eV, it had the right signs, and missed their small coefficients by up to 7 μV/K. In our tests on 16 doped crystals with gaps under 1 eV in r²SCAN, it missed 66 measured coefficients by 20 μV/K in the median, and nine in ten by under 70."}, "notes": ["BoltzTraP2 interpolated the bands from 208 k-points that symmetry leaves distinct, and misses further points near the edges by about 1 meV.", "Each mass is that of one parabolic band with as many electrons and the same conductivity or Seebeck coefficient. Those are of the electrons alone, and count the undoped crystal's own among them.", "The values without an axis are for grains of all orientations side by side.", "While one sign of carrier conducts, the coefficient depends on how the relaxation time changes with energy, and not on its length. The second set of values has scattering in proportion to the density of states, which in doped crystals missed measurements by more, nearly always falling short, and sometimes had the wrong sign.", "The highest power factor is sought among the dopings of 10¹⁷ to 10²¹ per cm³ that give the coefficient the carriers' own sign, and leave the Fermi level within 0.5 eV of the gap.", "Doping only moves the Fermi level in the static crystal's bands, which is crude at 10²¹ per cm³. Phonon drag and polarons are left out, and whether the crystal can be so doped or so heated isn't calculated."], "caution": "Some of these results are doubtful; see the notes after them.", "structure": {"cell": {"a": 5.465, "b": 9.458, "c": 4.711}, "sites": [["Pb", "4e", 0, 0.25, 0.4778], ["Pd", "4a", 0, 0, 0], ["O", "8g", 0.25, 0.5998, 0.25]], "relaxed_in": "r²SCAN", "starting_structure": "a measured one from the Crystallography Open Database"}, "values": {"net_doping_per_cm3": [1e+18, 1e+19, 1e+20, 1e+21], "seebeck_coefficient_microvolt_per_K": {"300 K": [-534, -341, -170, -50], "600 K": [-643, -446, -254, -95], "900 K": [-591, -500, -306, -130]}, "seebeck_coefficient_with_scattering_by_density_of_states_microvolt_per_K": {"300 K": [-436, -246, -106, -27], "600 K": [-563, -367, -188, -56], "900 K": [-160, -424, -241, -82]}, "seebeck_coefficient_by_axis_microvolt_per_K": {"a": {"300 K": [-518, -324, -160, -50], "600 K": [-635, -437, -248, -95], "900 K": [-582, -497, -304, -134]}, "b": {"300 K": [-564, -369, -185, -51], "600 K": [-657, -459, -264, -97], "900 K": [-590, -507, -311, -130]}, "c": {"300 K": [-533, -340, -168, -49], "600 K": [-642, -444, -252, -94], "900 K": [-599, -498, -304, -128]}}, "conductivity_over_relaxation_time_1e18_per_ohm_m_s": {"300 K": [0.035, 0.35, 3.5, 33], "600 K": [0.035, 0.35, 3.4, 32], "900 K": [0.037, 0.33, 3.3, 31]}, "conductivity_over_relaxation_time_by_axis_1e18_per_ohm_m_s": {"a": {"300 K": [0.038, 0.38, 3.5, 31], "600 K": [0.034, 0.34, 3.3, 30], "900 K": [0.036, 0.32, 3.1, 29]}, "b": {"300 K": [0.023, 0.23, 2.6, 28], "600 K": [0.027, 0.27, 2.7, 27], "900 K": [0.03, 0.27, 2.7, 26]}, "c": {"300 K": [0.045, 0.45, 4.4, 41], "600 K": [0.043, 0.43, 4.3, 40], "900 K": [0.046, 0.41, 4.1, 38]}}, "undoped_seebeck_coefficient_microvolt_per_K": {"600 K": 210, "900 K": 122}, "undoped_seebeck_coefficient_with_scattering_by_density_of_states_microvolt_per_K": {"600 K": 716, "900 K": 495}, "undoped_seebeck_coefficient_by_axis_microvolt_per_K": {"a": {"600 K": 246, "900 K": 140}, "b": {"600 K": 252, "900 K": 148}, "c": {"600 K": 149, "900 K": 87}}, "undoped_conductivity_over_relaxation_time_1e18_per_ohm_m_s": {"600 K": 0.0005, "900 K": 0.02}, "undoped_conductivity_over_relaxation_time_by_axis_1e18_per_ohm_m_s": {"a": {"600 K": 0.00052, "900 K": 0.02}, "b": {"600 K": 0.00041, "900 K": 0.017}, "c": {"600 K": 0.00058, "900 K": 0.023}}, "undoped_carriers_of_each_sign_per_cm3": {"600 K": 5100000000000000.0, "900 K": 2.1e+17}, "fermi_level_above_the_conduction_band_bottom_eV": {"300 K": [-0.08, -0.02, 0.06, 0.23], "600 K": [-0.24, -0.12, 0.01, 0.22], "900 K": [-0.41, -0.24, -0.05, 0.2]}, "conductivity_mass_in_electron_masses": {"300 K": [0.8, 0.8, 0.8, 0.85], "600 K": [0.81, 0.82, 0.82, 0.87], "900 K": [0.85, 0.85, 0.85, 0.91]}, "seebeck_mass_in_electron_masses": {"300 K": [1.4, 1.4, 1.6, 1.7], "600 K": [1.6, 1.6, 1.6, 1.7], "900 K": [1.6, 1.6, 1.7, 1.7]}, "highest_power_factor_over_relaxation_time_1e10_W_per_m_K2_s": {"300 K": 11, "600 K": 31, "900 K": 53}, "doping_at_that_power_factor_per_cm3": {"300 K": 2e+20, "600 K": 5e+20, "900 K": 8e+20}, "seebeck_coefficient_at_that_power_factor_microvolt_per_K": {"300 K": -119, "600 K": -133, "900 K": -146}, "gap_of_these_bands_eV": 0.94}, "ground_state": {"method": "r²SCAN", "program": "dft", "energy_above_hull_meV_per_atom": 0, "magnetic_order": "none"}, "notes_on_the_results": {"notes": ["The bands are r²SCAN's, corrected by a fit to HSE06's own levels at 76 k-points. Near the edges the fit misses a point that is left out of it by about 8 meV, on average.", "The bands have a gap of 0.94 eV, against an overlap of 0.01 eV in r²SCAN with spin–orbit coupling. HSE06 was made self-consistent on a thin k-mesh, which can widen a narrow gap by about 0.05 eV.", "Within 0.3 eV of their bottom, the conduction bands have minima at Γ (one valley) and at the zone-boundary point k = (0.5, 0, 0.5) (2 valleys, 0.05 eV higher). Here k is in the reciprocal axes of the conventional cell. Valleys with a barrier of under 15 meV between them count as one.", "If the real crystal has a gap, even HSE06 may leave it too narrow or closed, since the structure was relaxed without one, which can move the bonds that set it.", "The undoped crystal's own electrons and holes change the coefficient by 10 μV/K or more up to 10¹⁸ per cm³ at 900 K, and the second set's often at heavier doping and lower temperature too. Those values hang on the gap, and on giving electrons and holes the same relaxation time.", "The undoped values hang on the gap, and the coefficient above all on the assumption that electrons and holes have the same relaxation time. At 600 K they hold only for a perfect crystal, since a real one's defects can outnumber so few carriers. At 300 K the gap is too wide for the sums to give them.", "The remaining notes are on the crystal's structure and ground state.", "The ground state's bands, in r²SCAN, touch or overlap only slightly, and that functional can close a real gap."]}, "run_times": {"this_property": ["r²SCAN+SOC single point with band energies, 6 runs (8 atoms, 432 k-points): from 12 s (bands at 11 k-points) to 20 s (bands at 39 k-points) on 16 vCPUs (AMD EPYC), summing to 94 s.", "Gaussian-process model of a hybrid's correction to the bands, 4 runs: 1 s each on 4 vCPUs (Intel Xeon), summing to 4 s.", "HSE06+SOC single point with band energies, 3 runs (8 atoms, 32 k-points, light settings): from 40 s (bands at 20 k-points) to 44 s (bands at 25 k-points) on 16 vCPUs (AMD EPYC), summing to 2.1 min.", "BoltzTraP2, band interpolation and Boltzmann transport (8 atoms, 3 bands, 208 irreducible k-points): 4 s on 4 vCPUs (Intel Xeon).", "BoltzTraP2, band interpolation and search for valleys (8 atoms, 3 bands, 208 irreducible k-points): 2 s on 4 vCPUs (Intel Xeon).", "Together these used 59 vCPU-minutes."]}}